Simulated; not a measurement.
{"formula": "Cu4ZrS4", "space_group": "I-42m", "property": "infrared spectrum", "method": {"name": "r²SCAN, from the harmonic vibrations at Γ and the Born charges", "program": "dft", "known_error": "In our tests of r²SCAN on 200 measured infrared and Raman lines of 41 crystals, half of the frequencies were within 1.6% and nine in ten within 7%, soft ones worst, but no intensity was compared with a measurement."}, "notes": ["By symmetry, the optical modes are 3A1 + B1, seen in Raman spectra alone; 4B2 + 7E, seen in both Raman and infrared spectra; and 2A2, seen in neither.", "Only a few kinds of bond are examined in naming a mode's motion, so it may also stretch others.", "The lines are at their harmonic, transverse frequencies. Stability away from Γ wasn't calculated. Intensities are areas, averaged over directions and for a mole of the formula as it's written. A relative one has the largest as 100, and is null where symmetry forbids the line. Brackets give the direction of the field that is absorbed. Only the main shares of the kinetic energy are given.", "The remaining notes are on the crystal's structure and ground state.", "r²SCAN puts Cu's and Ag's filled d levels too high, so such a compound's gap is typically 0.6 to 1.1 eV too narrow, and can close."], "values": {"infrared_active_lines": 11, "strongest_line_cm-1": 424, "its_intensity_km_per_mol": 601, "total_intensity_km_per_mol": 1126, "highest_polar_longitudinal_frequency_cm-1": 437, "lines": [{"frequency_cm-1": 59, "symmetry": "E (⊥ c)", "relative_intensity": 2, "raman_active": true, "kinetic_energy": "Cu 94%"}, {"frequency_cm-1": 76, "symmetry": "A2", "relative_intensity": null, "raman_active": false, "kinetic_energy": "Cu 96%"}, {"frequency_cm-1": 89, "symmetry": "B2 (∥ c)", "relative_intensity": 0, "raman_active": true, "kinetic_energy": "Cu 78%, Zr 17%"}, {"frequency_cm-1": 93, "symmetry": "E (⊥ c)", "relative_intensity": 0, "raman_active": true, "kinetic_energy": "Cu 80%, Zr 17%"}, {"frequency_cm-1": 123, "symmetry": "A1", "relative_intensity": null, "raman_active": true, "kinetic_energy": "Cu 97%"}, {"frequency_cm-1": 129, "symmetry": "E (⊥ c)", "relative_intensity": 0, "raman_active": true, "kinetic_energy": "Cu 96%"}, {"frequency_cm-1": 166, "symmetry": "B2 (∥ c)", "relative_intensity": 8, "raman_active": true, "kinetic_energy": "Cu 48%, S 38%", "motion": "stretches Cu–S"}, {"frequency_cm-1": 189, "symmetry": "E (⊥ c)", "relative_intensity": 16, "raman_active": true, "kinetic_energy": "S 75%, Cu 25%", "motion": "stretches Cu–S"}, {"frequency_cm-1": 198, "symmetry": "E (⊥ c)", "relative_intensity": 3, "raman_active": true, "kinetic_energy": "S 66%, Cu 28%", "motion": "stretches Cu–S"}, {"frequency_cm-1": 204, "symmetry": "B2 (∥ c)", "relative_intensity": 9, "raman_active": true, "kinetic_energy": "S 51%, Zr 28%, Cu 20%"}, {"frequency_cm-1": 205, "symmetry": "E (⊥ c)", "relative_intensity": 8, "raman_active": true, "kinetic_energy": "S 46%, Zr 32%, Cu 22%"}, {"frequency_cm-1": 220, "symmetry": "A2", "relative_intensity": null, "raman_active": false, "kinetic_energy": "S 96%", "motion": "stretches Cu–S"}, {"frequency_cm-1": 223, "symmetry": "B1", "relative_intensity": null, "raman_active": true, "kinetic_energy": "S 100%", "motion": "stretches Cu–S"}, {"frequency_cm-1": 226, "symmetry": "A1", "relative_intensity": null, "raman_active": true, "kinetic_energy": "S 98%", "motion": "stretches Cu–S"}, {"frequency_cm-1": 417, "symmetry": "A1", "relative_intensity": null, "raman_active": true, "kinetic_energy": "S 99%", "motion": "stretches Cu–S and Zr–S"}, {"frequency_cm-1": 424, "symmetry": "E (⊥ c)", "relative_intensity": 100, "raman_active": true, "kinetic_energy": "S 75%, Zr 22%", "motion": "stretches Zr–S and Cu–S"}, {"frequency_cm-1": 426, "symmetry": "B2 (∥ c)", "relative_intensity": 41, "raman_active": true, "kinetic_energy": "S 78%, Zr 21%", "motion": "stretches Zr–S and Cu–S"}]}, "structure": {"cell": {"a": 5.545, "c": 10.742}, "sites": [["Cu", "4c", 0, 0.5, 0], ["Cu", "4e", 0, 0, 0.2608], ["Zr", "2a", 0, 0, 0], ["S", "8i", 0.2486, 0.2486, 0.3719]], "relaxed_in": "r²SCAN", "starting_structure": "a calculated one, made by putting other elements into a structure from the Materials Project or the Crystallography Open Database and relaxing it with the learned potential PET-OMat"}, "ground_state": {"method": "r²SCAN", "program": "dft", "energy_above_hull_meV_per_atom": 59, "magnetic_order": "none"}, "notes_on_the_results": {"notes": ["The Born charges, as means over directions and each element's atoms, are 0.59 for Cu, 2.94 for Zr and −1.32 for S. A line's dipole needn't follow from the mean Born charges, since their principal values run from 0.10 to 0.90 for Cu and from −2.19 to −0.88 for S."]}, "run_times": {"this_property": ["r²SCAN DFPT Γ-point phonons, permittivity and Born charges with their ground state (9 atoms, 5×5×5 k-mesh, further k-points of its own for the field's response): 61 s on 16 vCPUs (Intel Xeon)."]}}